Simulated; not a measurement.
{"formula": "Y3AsS6", "space_group": "Cmc2_1", "property": "relaxed structure and formation energy", "method": {"name": "r²SCAN", "program": "dft", "known_error": "On compounds other than oxides and halides in our tests, it missed measured formation enthalpies by 0.06 eV per atom and volumes by 1.6% on average. Its competing phases and elements may have used one too. Put on one zero, their energies agreed within 0.13 meV per atom in nine of ten, but about one magnetic run in fifty ended in another state."}, "notes": ["The hull is built from a list of measured and predicted phases of these elements, in the same method. Most of those were relaxed by a learned potential and then loosely by DFT, which in a few left the potential's cell as it was.", "In our tests the cohesive energies of 22 transition metals missed by 0.4 eV per atom on average, and a compound carries its elements' errors in proportion.", "A label such as Y1 counts that element's sites, in the structure's order.", "The formation energy is relative to hcp Y (ferromagnetic in r²SCAN, unlike the real metal; the moments lower that metal by about 40 meV per Y atom), black As (not its usual form) and orthorhombic S₈.", "Our list of phases has no other structure of this formula, so none was compared.", "The gap in r²SCAN is typically 20 to 30% too narrow, by our tests."], "structure": {"cell": {"a": 10.547, "b": 13.107, "c": 6.911}, "sites": [["Y", "4a", 0, 0.0994, 0], ["Y", "8b", 0.1865, 0.3973, 0.0733], ["As", "4a", 0, 0.3207, 0.638], ["S", "4a", 0, 0.276, 0.2107], ["S", "4a", 0, 0.4753, 0.8196], ["S", "8b", 0.1628, 0.2396, 0.7875], ["S", "8b", 0.1643, 0.0242, 0.2846]], "relaxed_in": "r²SCAN", "before_relaxation": {"source": "a calculated one from the Alexandria database", "space_group": "Cmc2_1", "cell": {"a": 10.61, "b": 13.249, "c": 6.706}, "sites": [["Y", "4a", 0, 0.0979, 0], ["Y", "8b", 0.1834, 0.399, 0.0894], ["As", "4a", 0, 0.3224, 0.6179], ["S", "4a", 0, 0.2694, 0.2438], ["S", "4a", 0, 0.4841, 0.8478], ["S", "8b", 0.1601, 0.2405, 0.7892], ["S", "8b", 0.1645, 0.0269, 0.293]]}}, "values": {"formation_energy_eV_per_atom": -1.786, "energy_above_hull_meV_per_atom": 62, "cohesive_energy_eV_per_atom": 5.08, "band_gap_eV": 1.95, "gap_is_direct": false, "least_direct_gap_eV": 1.99, "density_g_per_cm3": 3.71, "volume_Å3_per_atom": 23.88, "magnetic_order": "none", "dimensions_of_bonding": 3, "is_polar": true, "nearest_neighbours_Å": {"As–S": 2.27, "Y–S": 2.7}, "neighbours": {"Y1 and Y2": "7 S at 2.70 to 3.09 Å", "As": "3 S (2 at 2.27 and 1 at 2.38 Å) [AsS₃ trigonal pyramid]", "S1": "3 Y (2 at 2.70 and 1 at 2.73 Å)", "S2": "1 As at 2.38 Å and 4 Y (2 at 2.83 and 2 at 3.09 Å)", "S3": "1 As at 2.27 Å and 3 Y (1 at 2.82, 1 at 2.87 and 1 at 2.91 Å)", "S4": "4 Y (1 at 2.72, 1 at 2.74 and 2 at 2.80 Å)"}, "shortest_distances_of_other_pairs_Å": {"Y–Y": 3.93}, "lowest_mixture_of_other_formulas": [{"formula": "Y2S3", "space_group": "Ia-3", "share_of_atoms": 0.75, "formation_energy_eV_per_atom": -2.408, "structure_is_by_analogy": true}, {"formula": "As2S3", "space_group": "P2_1/c", "share_of_atoms": 0.25, "formation_energy_eV_per_atom": -0.168, "structure_is_from": "the Materials Project"}], "energy_above_that_mixture_meV_per_atom": 62}, "notes_on_the_results": {"notes": ["DFT reaches this structure both by itself and after a learned potential has taken the relaxation's first steps. No distortion of lower symmetry was looked for, except any that an order of spins or orbitals brings, so the crystal may be unstable against one.", "Through its 7 S, Y1 shares edges with 8 Y and 1 As, and corners with 2 Y. Through its 7 S, Y2 shares a face with 1 Y, edges with 5 Y and 1 As, and corners with 5 Y and 2 As. Through its 3 S, As shares edges with 3 Y, and corners with 4 Y.", "The Y₂S₃ in the mixture lies 9 meV per atom below a measured form, which is in space group P2_1/m (COD 4030479).", "No moments survive from a start with parallel spins.", "The band gap is indirect, from a point near k = (0, 0, 0.3) to a point near k = (0, 1, 0.17). The least direct gap lies at a point near k = (0, 0, 0.3). Here k is in the reciprocal axes of the conventional cell."]}, "run_times": {"relaxation_and_ground_state": ["The learned potential PET-MAD, first guess at the structure, which DFT may not use (20 atoms): 18 s on 4 vCPUs (AMD EPYC).", "r²SCAN single point, 3 runs (20 atoms): from 41 s (90 k-points) to 43 s (24 k-points, spin-polarised) on 4 vCPUs (Intel Xeon), summing to 2.1 min.", "r²SCAN relaxation, 2 runs (20 atoms): 17 s (24 k-points, 8 steps) and 17 s (3×3×3 k-mesh, 9 steps) on 16 vCPUs (AMD EPYC).", "r²SCAN single point with band energies, 2 runs (20 atoms, 24 k-points): 19 s (bands at 50 k-points) and 19 s (bands at 53 k-points) on 16 vCPUs (AMD EPYC).", "r²SCAN single point with band energies (20 atoms, 24 k-points, bands at 17 k-points): 29 s on 4 vCPUs (AMD EPYC).", "Together these used 31 vCPU-minutes."]}}